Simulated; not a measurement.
{"formula": "SrPdGeO5", "space_group": "C2/c", "property": "electronic permittivity and Born charges", "method": {"name": "HSE06 perturbation theory, with the ions held, on the structure from r²SCAN", "program": "dft", "known_error": "In our tests of HSE06 on 19 crystals without moments, the electronic permittivity was typically 2% from the measured one, and at worst 35% too low."}, "notes": ["The indices and the reflectance, at normal incidence, hold well below the gap and above the vibrations, and the polarisability is by Clausius and Mossotti's relation. A single permittivity is a mean over directions, and the single index and the reflectance follow from the mean electronic permittivity. The principal indices are listed lowest first, and the birefringence is their spread.", "Tensors have x along a and y in the plane of a and b, and a Born tensor is that of the atom at its site's listed position, with a row for each direction of the field. An element's sites are numbered in the structure's order."], "caution": "Some of these results are doubtful; see the notes after them.", "structure": {"cell": {"a": 6.778, "b": 9.181, "c": 7.251, "beta": 115.08}, "sites": [["Sr", "4e", 0, 0.3393, 0.25], ["Pd", "4a", 0, 0, 0], ["Ge", "4e", 0, 0.6945, 0.25], ["O", "4e", 0, 0.0812, 0.25], ["O", "8f", 0.1043, 0.2027, 0.6073], ["O", "8f", 0.1908, 0.4269, 0.9285]], "relaxed_in": "r²SCAN", "starting_structure": "a calculated one from the Alexandria database"}, "values": {"electronic_permittivity": 5.6, "refractive_index": 2.37, "principal_refractive_indices": [2.269, 2.294, 2.525], "birefringence": 0.256, "reflectance_below_the_gap": 0.165, "electronic_polarisability_Å3_per_formula_unit": 14.8, "electronic_permittivity_tensor": [[5.31, 0, -0.41], [0, 5.26, 0], [-0.41, 0, 6.22]], "born_charges_e": [{"site": "Sr", "mean": 2.56, "tensor": [[2.74, 0, 0.23], [0, 2.78, 0], [0.35, 0, 2.16]]}, {"site": "Pd", "mean": 3.61, "tensor": [[3.65, 0.03, -0.8], [0.63, 3.17, 0.09], [-0.21, 1.57, 4.01]]}, {"site": "Ge", "mean": 4.13, "tensor": [[3.49, 0, 1.55], [0, 4.83, 0], [-0.52, 0, 4.08]]}, {"site": "O1", "mean": -2.09, "tensor": [[-1.52, 0, 1.41], [0, -1.02, 0], [1.36, 0, -3.71]]}, {"site": "O2", "mean": -2.0, "tensor": [[-1.47, 0.3, 0.06], [0.39, -2.83, -0.86], [0.22, -0.76, -1.68]]}, {"site": "O3", "mean": -2.11, "tensor": [[-2.7, -1.07, -1.25], [-0.85, -2.05, -0.54], [-0.71, -0.48, -1.59]]}]}, "ground_state": {"method": "r²SCAN", "program": "dft", "energy_above_hull_meV_per_atom": 32, "magnetic_order": "none"}, "notes_on_the_results": {"notes": ["Where the gap without exact exchange is narrow or closed, as it is here, HSE06's electronic permittivity can be far off.", "The structure's stability wasn't tested in HSE06. In r²SCAN a vibration at Γ is imaginary, at 44i cm⁻¹.", "The remaining notes are on the crystal's structure and ground state.", "In r²SCAN, a gap as narrow as this crystal's is often half the real one, or less."]}, "run_times": {"this_property": ["HSE06 single point (16 atoms, 45 k-points): 21 s on 16 vCPUs (AMD EPYC).", "HSE06 DFPT permittivity and Born charges with their ground state (16 atoms, 45 k-points, further k-points of its own for the field's response): 5.2 min on 16 vCPUs (Intel Xeon).", "Together these used 89 vCPU-minutes."]}}